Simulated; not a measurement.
{"formula": "CuBSeS", "space_group": "Cc", "property": "point defect", "of": {"defect": "F on S's site"}, "method": {"name": "HSE06 supercell at one k-point, with the atoms held where r²SCAN left them after a search in PBEsol, and corrected for its size", "program": "VASP 6.6.1, with our DFT code for the band gap and the permittivities, and pydefect 0.10.1 for the correction"}, "notes": ["Charges from +1 to −3 were calculated, in a supercell of 64 atoms whose images lie 10.3 Å apart. There, at one mean-value k-point, away from Γ, VASP relaxed 19 defect structures with PBEsol, and then, with r²SCAN, the best at each charge that the defect held. A relaxation stops, often at its first step in the second functional, once it is predicted to gain under 4 meV more in the first or 8 meV in the second, and that gain is counted. One that runs out of steps may have up to 50 meV left. The size correction (after Kumagai and Oba) uses a static permittivity of 9.3 to 9.8 by axis.", "Only the nearest neighbours are listed, so longer bonds may be left out.", "The remaining notes are on the crystal's structure and ground state.", "r²SCAN puts Cu's and Ag's filled d levels too high, so such a compound's gap is typically 0.6 to 1.1 eV too narrow, and can close."], "structure": {"cell": {"a": 7.272, "b": 7.272, "c": 5.846, "beta": 127.08}, "sites": [["Cu", "4a", 0, 0.137, 0], ["B", "4a", 0.0228, 0.385, 0.5011], ["Se", "4a", 0.165, 0.1479, 0.7502], ["S", "4a", 0.1161, 0.4019, 0.2516]], "relaxed_in": "r²SCAN", "starting_structure": "a calculated one from the Open Quantum Materials Database"}, "values": {"host_band_gap_eV": 2.37, "stable_charges": [1, -1], "transition_levels": [{"charges": "+1/-1", "above_valence_band_eV": 1.44, "below_conduction_band_eV": 0.94}]}, "ground_state": {"method": "r²SCAN", "program": "our DFT code", "energy_above_hull_meV_per_atom": 35, "magnetic_order": "none"}, "notes_on_the_results": {"notes": ["VASP then ran HSE06 on four of the defect's structures and on the perfect cell, with the atoms held. Those are the states that were stable in r²SCAN or might become so, and the hybrid hasn't tested any other charge. The valence-band top is the perfect cell's highest level, moved by r²SCAN's step from its k-point to the true top, and the gap of 2.4 eV is HSE06's by our DFT code.", "As the Fermi level rises through the gap, the defect's charge goes from +1 to −1. (+1/−1) lies 1.44 eV above the valence-band top and 0.94 eV below the conduction-band bottom. It takes more than one electron at once (negative U), and there the charge 0 lies 0.12 eV higher.", "Counting from the valence-band top, the study from r²SCAN's energies, in the same gap, has (+1/−1) at 1.43 eV; (−1/−2) at 2.36 eV. Not all of that study's levels are settled.", "At a charge of +1, it has 1 B at 1.37 Å, where S had 2 B at 1.95 Å and 2 Cu at 2.26 Å (of which 2 Cu are now 2.90 to 2.98 Å away and 1 B is now 3.15 Å away), and lies 0.6 Å off the site, and one B atom has moved 0.9 Å away from the defect's site. At a charge of −1, it has 1 B at 1.38 Å and 2 Cu at 2.34 to 2.39 Å, where S had 2 B at 1.95 Å and 2 Cu at 2.26 Å (of which 1 B is now 2.80 Å away), and lies 0.9 Å off the site, and 2 Cu atoms have moved 1.3 Å off their sites."], "on_the_method": {"known_error": "Twenty donors' levels were 0.13 eV from measured ones on average, but the eight deeper than 0.1 eV were 0.3 off and the worst 1.2."}}, "run_times": {"this_property": ["Our DFT code, r²SCAN single point (8 atoms, 75 k-points): 12 s on 4 vCPUs (AMD EPYC).", "Our DFT code, HSE06 single point with band energies (8 atoms, 75 k-points, bands at 2 k-points): 49 s on 16 vCPUs (AMD EPYC).", "Our DFT code, r²SCAN single point with band energies (8 atoms, 150 k-points, bands at 4 k-points): 15 s on 4 vCPUs (AMD EPYC).", "Our DFT code, r²SCAN DFPT Γ-point phonons, permittivity and Born charges with their ground state (8 atoms, 120 k-points, further k-points of its own for the field's response): 44 s on 16 vCPUs (AMD EPYC).", "pydefect, finite-size charge corrections, 26 runs: 1 to 4 s each on 4 vCPUs, summing to 56 s.", "Its runs, timed or not, include those on the perfect crystal, and the semilocal search for the defect's structures."]}}